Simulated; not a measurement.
{"formula": "TiP2Se6", "space_group": "R3", "property": "dielectric response", "method": {"name": "r²SCAN perturbation theory for the field, and r²SCAN+rVV10 finite displacements for the vibrations, at 0 K", "program": "dft", "known_error": "In our tests against measurements, in r²SCAN, electronic permittivities over 5, in transition metals' compounds, were typically 16% too high (12 crystals), and static ones under 20 in those compounds were 13% off (10, mostly measured at room temperature)."}, "notes": ["In our tests on crystals that have gaps under 1.5 eV and no Pb or Bi, the electronic permittivity was up to 40% off.", "The indices and the reflectance, at normal incidence, hold well below the gap and above the vibrations, and the polarisability is by Clausius and Mossotti's relation. A single permittivity is a mean over directions, and the single index and the reflectance follow from the mean electronic permittivity. The principal indices are listed lowest first, and the birefringence is their spread.", "Tensors have x along a and y in the plane of a and b, and a Born tensor is that of the atom at its site's listed position, with a row for each direction of the field. An element's sites are numbered in the structure's order.", "The listed frequencies are harmonic, at Γ and transverse, with each degenerate set given once. Stability away from Γ wasn't calculated.", "The static permittivity is for a cell that keeps its shape, so it leaves out any part from a piezoelectric strain.", "The remaining notes are on the crystal's structure and ground state.", "The gap in r²SCAN+rVV10 is typically 20 to 30% too narrow, by our tests."], "caution": "Some of these results are doubtful; see the notes after them.", "values": {"static_permittivity": 12.4, "electronic_permittivity": 8.97, "ionic_permittivity": 3.48, "refractive_index": 2.99, "principal_refractive_indices": [2.488, 3.218, 3.218], "birefringence": 0.73, "reflectance_below_the_gap": 0.249, "electronic_polarisability_Å3_per_formula_unit": 40.1, "static_permittivity_tensor": [[15.3, 0, 0], [0, 15.3, 0], [0, 0, 6.81]], "electronic_permittivity_tensor": [[10.4, 0, 0], [0, 10.4, 0], [0, 0, 6.19]], "born_charges_e": [{"site": "Ti", "mean": 3.87, "tensor": [[4.29, -0.04, 0], [0.04, 4.29, 0], [0, 0, 3.05]]}, {"site": "P1", "mean": 2.16, "tensor": [[3.08, 1.58, 0], [-1.58, 3.08, 0], [0, 0, 0.3]]}, {"site": "P2", "mean": 2.15, "tensor": [[3.18, -1.55, 0], [1.55, 3.18, 0], [0, 0, 0.09]]}, {"site": "Se1", "mean": -1.36, "tensor": [[-1.76, -0.76, 0.64], [-0.89, -1.79, 0.59], [0.24, 0.39, -0.52]]}, {"site": "Se2", "mean": -1.37, "tensor": [[-2.45, -0.43, -0.86], [-0.3, -1.03, -0.33], [-0.42, 0.01, -0.63]]}], "infrared_active_frequencies_cm-1": [69, 78, 86, 107, 127, 139, 147, 164, 171, 216, 246, 260, 336, 430, 435, 514], "permittivity_that_each_adds": [0.01, 0.01, 0.0, 0.51, 0.48, 0.03, 0.01, 0.01, 0.0, 0.0, 1.77, 0.08, 0.1, 0.13, 0.35, 0.0], "other_optical_frequencies_cm-1": [], "highest_polar_longitudinal_frequency_cm-1": 514}, "structure": {"cell": {"a": 6.348, "c": 19.896}, "sites": [["Ti", "3a", 0, 0, 0], ["P", "3a", 0, 0, 0.2775], ["P", "3a", 0, 0, 0.3873], ["Se", "9b", 0.0178, 0.3722, 0.7506], ["Se", "9b", 0.0202, 0.6453, 0.5817]], "relaxed_in": "r²SCAN+rVV10", "starting_structure": "a calculated one from the Alexandria database"}, "ground_state": {"method": "r²SCAN+rVV10", "program": "dft", "energy_above_hull_meV_per_atom": 0, "magnetic_order": "none"}, "notes_on_the_results": {"notes": ["The least direct gap is only 1.40 eV in r²SCAN+rVV10, whose gaps are usually too narrow, so the electronic permittivity and the figures that grow with it may be too large. In our tests r²SCAN's ε∞ was 7% above measurement in GaAs, but 29% in Cu₂O, whose band edge has d states.", "Of the 3.48 that the ions add to the mean permittivity, 1.77 comes from the vibration at 246 cm⁻¹ (kinetic energy 78% Ti and 21% Se), 0.51 from that at 107 cm⁻¹ (94% Se) and 0.48 from that at 127 cm⁻¹ (92% Se). The polar vibrations' mean frequency, weighted by what each adds and taken over inverse squares, is 177 cm⁻¹.", "The lowest optical vibration's kinetic energy is 98% Se, and the highest one's 98% P."]}, "run_times": {"this_property": ["r²SCAN+rVV10 finite-difference Γ-point phonons with their ground state (9 atoms, 100 k-points): 85 s on 16 vCPUs (AMD EPYC).", "r²SCAN DFPT permittivity and Born charges with their ground state (9 atoms, 100 k-points, further k-points of its own for the field's response): 24 s on 16 vCPUs (AMD EPYC).", "Together these used 29 vCPU-minutes."]}}